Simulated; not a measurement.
{"series": "Nb in the voids of amorphous diborides", "what_changes": "the metal", "about": "These values are gathered from the members' own records, and the series may have further members that aren't given here. A pair of members is compared in the methods that have both. The methods disagree on it if two put it in opposite orders, each by more than any stated margin, and it's otherwise too close to tell if one is within that margin. Signs are counted likewise. A percentage is null where the mean size is within the margin. Agreement between methods doesn't show that they're right.", "quantities": [{"quantity": "the mean solution energy of an extra atom that was put into a void, against its element, in eV", "methods_and_checks": ["Plane-wave PAW DFT, on paths that a learned potential proposed, in cells of 100 to 120 atoms that learned potentials quenched. The other methods are single points on them, and PBEsol's and RPBE's are scaled to their own volumes. This missed its check. It rests on three loose measurements of Cu's activation energy, with a mark of 25% on average. The last probably includes the energy of solution, and our mean top over the element is 58% under it. We found no value that we could use for amorphous Ta–N, Ta–Si–N, Ti–Si–N, W–N or a carbide. In 32 scored cases in metallic glasses the same barrier was on average 53% off, and too low in all. So these single hops' barriers and rates shouldn't be taken for those of long-range diffusion. No solution energy was checked. Sites differ, so in nitrides and carbides a case's mean solution energy has a standard error of about 0.24 eV (34% of its typical size), and its mean barrier one of 0.23 eV (18%). In other hosts those are 0.16 eV (26%) and 0.18 eV (16%)."], "members": [{"member": "amorphous TiB₂", "note": "In 3 of 6 places it took a host atom's site. Its record has doubts on 3 of 6 places.", "PBEsol": -1.43, "RPBE": -1.1}, {"member": "amorphous ZrB₂", "note": "In 2 of 6 places it took a host atom's site.", "PBEsol": 0.11, "RPBE": 0.11}, {"member": "amorphous TaB₂", "note": "In 1 of 6 places it took a host atom's site. Its record has doubts on 1 of 6 places.", "r²SCAN": -0.26, "PBEsol": -0.5, "RPBE": -0.27}]}, {"quantity": "the mean barrier of the lowest single hop that was found from where it came to rest, in eV", "methods_and_checks": ["Plane-wave PAW DFT, on paths that a learned potential proposed, in cells of 100 to 120 atoms that learned potentials quenched. The other methods are single points on them, and PBEsol's and RPBE's are scaled to their own volumes. This missed its check. It rests on three loose measurements of Cu's activation energy, with a mark of 25% on average. The last probably includes the energy of solution, and our mean top over the element is 58% under it. We found no value that we could use for amorphous Ta–N, Ta–Si–N, Ti–Si–N, W–N or a carbide. In 32 scored cases in metallic glasses the same barrier was on average 53% off, and too low in all. So these single hops' barriers and rates shouldn't be taken for those of long-range diffusion. No solution energy was checked. Sites differ, so in nitrides and carbides a case's mean solution energy has a standard error of about 0.24 eV (34% of its typical size), and its mean barrier one of 0.23 eV (18%). In other hosts those are 0.16 eV (26%) and 0.18 eV (16%)."], "members": [{"member": "amorphous TiB₂", "note": "In 3 of 6 places it took a host atom's site. Its record has doubts on 3 of 6 places.", "r²SCAN": 2.78, "PBEsol": 2.89, "RPBE": 2.65}, {"member": "amorphous ZrB₂", "note": "In 2 of 6 places it took a host atom's site.", "PBEsol": 2.39, "RPBE": 2.23}, {"member": "amorphous TaB₂", "note": "In 1 of 6 places it took a host atom's site. Its record has doubts on 1 of 6 places.", "r²SCAN": 3.15, "PBEsol": 3.25, "RPBE": 2.97}]}, {"quantity": "the mean energy at that hop's top, against the guest's element, in eV", "methods_and_checks": ["Plane-wave PAW DFT, on paths that a learned potential proposed, in cells of 100 to 120 atoms that learned potentials quenched. The other methods are single points on them, and PBEsol's and RPBE's are scaled to their own volumes. This missed its check. It rests on three loose measurements of Cu's activation energy, with a mark of 25% on average. The last probably includes the energy of solution, and our mean top over the element is 58% under it. We found no value that we could use for amorphous Ta–N, Ta–Si–N, Ti–Si–N, W–N or a carbide. In 32 scored cases in metallic glasses the same barrier was on average 53% off, and too low in all. So these single hops' barriers and rates shouldn't be taken for those of long-range diffusion. No solution energy was checked. Sites differ, so in nitrides and carbides a case's mean solution energy has a standard error of about 0.24 eV (34% of its typical size), and its mean barrier one of 0.23 eV (18%). In other hosts those are 0.16 eV (26%) and 0.18 eV (16%)."], "members": [{"member": "amorphous TiB₂", "note": "In 3 of 6 places it took a host atom's site. Its record has doubts on 3 of 6 places.", "PBEsol": 1.46, "RPBE": 1.55}, {"member": "amorphous ZrB₂", "note": "In 2 of 6 places it took a host atom's site.", "PBEsol": 2.49, "RPBE": 2.33}, {"member": "amorphous TaB₂", "note": "In 1 of 6 places it took a host atom's site. Its record has doubts on 1 of 6 places.", "r²SCAN": 2.89, "PBEsol": 2.75, "RPBE": 2.69}]}]}